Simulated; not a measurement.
{"material": "amorphous Hf₂Si₂O₅N₂", "defect": "interstitial H", "method": "These results are calculated by density functional theory, in the hybrid HSE06 unless a key names another functional. The film is modelled by 6 periodic cells, with no surface, which were chosen from 12 for a low energy, a wide gap and few dangling bonds. First the learned potential PET-MAD-S 1.6 quenched them from the melt at about 70 K/ps, with springs to keep hot anions from pairing. r²SCAN then aged each by keeping whichever of over 100 local disturbances lowered it, and r²SCAN+rVV10 relaxed it to zero stress. Plain r²SCAN then relaxed its atoms once more. Each site is a random hollow of a cell. The film only relaxes about the defect, and isn't melted or annealed with it, so an impurity that was there during growth may be bonded otherwise. The search can move the defect by a bond or more, and to another place at each charge. Our plane-wave PAW DFT code relaxed each charge at fixed volume and spin, first in r²SCAN (500 eV) from distorted starts and from the neighbouring charges' structures, and then in HSE06 (450 eV) from the best of those, at Γ. Spin–orbit coupling and zero-point motion are left out. Charged cells have Kumagai and Oba's correction, and vertical levels that of Gake et al., both in our own code, with the film's dielectric constants from perturbation theory in r²SCAN, at Γ in one to three of its cells.", "known_error": "In our tests, mostly on vacancies, H and main-group guests in oxides and nitrides, a site's thermodynamic level in HSE06 moved by 0.05 eV in VASP at the same structures (root mean square), by 0.2 in a cell four times as large, and by 0.2 with 60% more starts, which moved a mean of six sites by 0.1. Most hardly moved, and a few by 1 eV or more. Those starts moved HSE06's vertical levels by 0.4 eV, and formation energies in both HSE06 and r²SCAN by 0.2, apart from two sites in Si₃N₄. Where we compared them, HSE06's gaps of such cells lay from about 1.5 eV under measured ones (SiO₂ and AlN) to about 1 over (Nb₂O₅), so whether a level near an edge is in a real film's gap isn't settled.", "check_against_measurements": "We found no measured level of an identified defect in an amorphous nitride. In HSE06, eleven vertical levels in amorphous oxides were 0.9 eV from measured absorption, photoemission and detrapping energies (root mean square), which misses our bar of 0.6, though an absorption also has the attraction that these leave out. The error in a change was 1.2 eV, against 2.1 for predicting none. HSE06's thermodynamic levels in two silicate glasses failed against redox potentials in melts: under 80% of pairs were in order, and changes were worse than predicting none. A melt compensates each charge and these cells don't, and the errors follow the defect's charge, by about 1 eV for each unit.", "definitions": "A level is the Fermi level at which two relaxed charges are equal in energy, whatever barrier lies between them. A vertical level keeps the atoms of its first charge, and has no attraction between electron and hole. Each method's edges are its own highest filled and lowest empty levels of the same cell with nothing added. They can be tail states, and they and the film's own traps can lie on the miscoordinated atoms that a fast quench leaves. U is the level at which a charge gains an electron less that at which it loses one. It is given only at sites where every carrier is on or beside the defect, so its mean needn't be the difference of the mean levels. A carrier counts as spread if under about half of it lies in a sphere of 15 atoms' volume. So small a cell can't hold a shallow, hydrogen-like state. A state with no unpaired electron is spin-restricted. Each method has its own state of each charge, which is the lowest that it found, except that one with a spread carrier has to be 0.7 eV lower to count, and one with a carrier trapped elsewhere 0.5 eV. Charges that weren't tried can be lower, as the film itself can trap further carriers. A bond is any contact within 0.45 Å of the covalent radii's sum that no third atom bridges at over 80°. Formation energies have the Fermi level at the method's own valence edge, and exchange atoms with H₂ molecules. They leave out what the glass itself gained, where undoing the defect shows a gain. An atom's spin or share is that in its Voronoi cell.", "charges_tried": ["+1", "0", "−1"], "site": "3 of 6", "place_angstrom": [10.8, 1.59, 0.29], "the_host_cells_atoms_by_number_of_bonds_in_r2scan": {"Hf": {"5": 3, "6": 10, "7": 6, "8": 1}, "N": {"3": 8, "4": 12}, "O": {"2": 19, "3": 29, "4": 2}, "Si": {"4": 20}}, "structure_before_relaxing_made_from_the_r2scan_host": {"lattice_angstrom": [[11.173, -0.176, -0.069], [-0.179, 10.905, -0.076], [-0.07, -0.076, 11.481]], "positions_angstrom": {"Hf1": [9.82, 8.28, 0.69], "Hf2": [6.39, 10.63, 3.7], "Hf3": [3.21, 0.43, 2.74], "Hf4": [1.34, 8.07, 3.59], "Hf5": [1.79, 8.19, 10.33], "Hf6": [5.56, 7.29, 6.98], "Hf7": [5.02, 3.92, 2.46], "Hf8": [0.6, 6.17, 7.95], "Hf9": [10.5, 5.46, 2.31], "Hf10": [8.42, 5.91, 7.16], "Hf11": [3.77, 10.14, 5.66], "Hf12": [1.84, 3.45, 2.27], "Hf13": [9.34, 8.34, 8.86], "Hf14": [0.58, 10.73, 4.97], "Hf15": [7.4, 6.37, 3.82], "Hf16": [4.96, 10.08, 8.61], "Hf17": [9.96, 3.58, 8.81], "Hf18": [3.8, 6.68, 1.12], "Hf19": [6.39, 7.44, 10.22], "Hf20": [0.14, 4.32, 5.33], "N21": [3.0, 10.17, 9.88], "N22": [1.26, 10.11, 2.89], "N23": [10.41, 0.23, 6.31], "N24": [4.33, 10.01, 3.67], "N25": [6.77, 5.69, 5.77], "N26": [5.77, 7.52, 0.62], "N27": [3.21, 7.57, 2.92], "N28": [-0.15, 3.75, 3.24], "N29": [8.05, 8.77, 10.76], "N30": [10.16, 4.67, 6.95], "N31": [0.41, 4.94, 9.56], "N32": [5.6, 9.84, 10.6], "N33": [5.9, 3.23, 7.0], "N34": [0.13, 6.4, 4.53], "N35": [2.65, 0.86, 4.87], "N36": [6.21, 8.26, 3.45], "N37": [6.58, 3.26, 1.05], "N38": [10.32, 7.41, 7.2], "N39": [2.17, 6.42, 11.23], "N40": [5.38, 3.5, 9.83], "O41": [4.33, 7.89, 5.35], "O42": [5.39, 3.59, 4.41], "O43": [4.85, 5.0, 0.46], "O44": [5.8, 5.7, 2.91], "O45": [6.05, 0.85, 8.27], "O46": [3.55, 0.02, 7.58], "O47": [10.53, 1.79, 8.65], "O48": [4.35, 5.33, 6.32], "O49": [3.27, 4.53, 8.61], "O50": [7.12, 5.39, 10.91], "O51": [9.33, 2.32, 4.76], "O52": [8.28, 7.71, 2.04], "O53": [7.72, 0.86, 0.13], "O54": [3.26, 2.95, 6.56], "O55": [5.73, 0.74, 5.55], "O56": [3.17, 4.92, 2.18], "O57": [9.19, 3.77, 10.67], "O58": [1.89, 7.54, 8.53], "O59": [3.61, 2.39, 2.49], "O60": [2.57, 3.73, 10.94], "O61": [8.31, -0.14, 4.65], "O62": [9.6, 10.22, 8.66], "O63": [3.36, 8.66, 0.29], "O64": [2.17, 3.65, 4.31], "O65": [8.97, 2.17, 2.0], "O66": [6.62, 1.28, 2.65], "O67": [8.96, 6.23, 9.4], "O68": [0.69, 4.64, 0.92], "O69": [8.75, 5.17, 3.04], "O70": [10.76, 0.79, 3.36], "O71": [9.62, 6.13, 0.47], "O72": [10.89, 8.16, 10.39], "O73": [1.35, 1.44, 1.63], "O74": [0.79, 2.49, 5.97], "O75": [1.96, 9.22, 5.37], "O76": [1.73, 5.15, 6.59], "O77": [4.94, 7.91, 8.85], "O78": [6.12, 5.7, 8.39], "O79": [7.99, 1.48, 6.75], "O80": [5.44, 9.36, 6.83], "O81": [8.77, 7.02, 5.28], "O82": [7.54, 7.78, 7.85], "O83": [10.33, 10.18, 1.06], "O84": [6.92, 9.84, 1.54], "O85": [10.72, 8.76, 4.64], "O86": [3.07, 1.92, 9.27], "O87": [7.95, 4.03, 8.35], "O88": [1.12, 0.15, 8.35], "O89": [0.06, 7.61, 2.02], "O90": [4.17, 0.23, 1.01], "Si91": [2.61, 0.43, 8.86], "Si92": [5.66, 4.38, 5.75], "Si93": [6.31, 4.06, 8.46], "Si94": [2.3, 2.42, 5.38], "Si95": [6.02, 4.16, 11.29], "Si96": [10.72, 0.36, 7.96], "Si97": [0.38, 0.22, 2.14], "Si98": [9.03, 0.92, 5.64], "Si99": [1.39, 4.95, 10.96], "Si100": [10.34, 7.39, 5.42], "Si101": [8.78, 5.3, 10.76], "Si102": [3.14, 4.48, 7.02], "Si103": [9.96, 2.28, 3.25], "Si104": [7.15, 10.2, -0.09], "Si105": [4.07, 10.05, -0.21], "Si106": [6.72, 8.21, 1.81], "Si107": [4.5, 8.25, 3.76], "Si108": [7.47, 1.9, 1.4], "Si109": [3.61, 3.38, 9.73], "Si110": [6.37, 1.56, 6.84], "H111": [10.8, 1.59, 0.29]}}, "gap_in_hse06_ev": 4.3, "gap_in_r2scan_ev": 3.34, "levels": [{"charges": "+1/0", "above_valence_edge_in_hse06_ev": 3.65, "below_conduction_edge_in_hse06_ev": 0.65, "above_valence_edge_in_r2scan_ev": 2.94, "notes_on_hse06": ["Here a carrier lies mainly on the film's atoms beyond the defect's first neighbours at charge 0, in a trap that the film has anyway or that the defect made."]}, {"charges": "0/−1", "above_valence_edge_in_hse06_ev": 1.72, "below_conduction_edge_in_hse06_ev": 2.58, "above_valence_edge_in_r2scan_ev": 1.03, "notes_on_hse06": ["Here a carrier lies mainly on the film's atoms beyond the defect's first neighbours at charge 0, in a trap that the film has anyway or that the defect made."]}, {"charges": "+1/−1", "above_valence_edge_in_hse06_ev": 2.69, "below_conduction_edge_in_hse06_ev": 1.62, "above_valence_edge_in_r2scan_ev": 1.98}], "states_in_hse06": [{"charge": "+1", "unpaired_electrons": 0, "carriers": "on or beside the defect", "lowest_of_the_charges_tried_at_fermi_levels": "below 2.69 eV", "formation_energy_in_hse06_ev": -2.19, "formation_energy_in_r2scan_ev": -1.5, "correction_included_in_hse06_ev": 0.16, "bonds_of_the_added_H": "N at 1.03 Å", "other_minima": [{"uncorrected_energy_over_this_in_hse06_ev": 0.22, "unpaired_electrons": 0}], "unpaired_electrons_tried_in_either_method": [0], "starts": {"HSE06": 2, "r²SCAN": 32}, "largest_force_ev_per_angstrom": 0.044, "relaxed_positions_of_atoms_that_moved_over_0.15_angstrom": {"N31": [0.37, 5.07, 9.67], "H111": [11.0, 5.66, -1.44]}}, {"charge": "0", "unpaired_electrons": 1, "carriers": "some trapped elsewhere in the film", "formation_energy_in_hse06_ev": 1.46, "formation_energy_in_r2scan_ev": 1.45, "bonds_of_the_added_H": "N at 1.03 Å", "atoms_with_most_spin": [{"atom": "Hf6", "spin": 0.6, "from_the_added_atom_angstrom": 6.6, "bonds": "O at 2.10, O at 2.10, O at 2.15, O at 2.18, O at 2.32, N at 2.48, O at 2.71 Å"}], "other_minima": [{"uncorrected_energy_over_this_in_hse06_ev": 0.2, "unpaired_electrons": 1}, {"uncorrected_energy_over_this_in_hse06_ev": 0.95, "unpaired_electrons": 1, "carriers": "on or beside the defect"}], "unpaired_electrons_tried_in_either_method": [1], "starts": {"HSE06": 3, "r²SCAN": 29}, "largest_force_ev_per_angstrom": 0.024, "relaxed_positions_of_atoms_that_moved_over_0.15_angstrom": {"Hf6": [5.33, 7.18, 6.93], "Hf10": [8.29, 6.02, 7.19], "N31": [0.41, 5.05, 9.67], "O48": [4.32, 5.22, 6.21], "O67": [9.16, 6.11, 9.41], "O82": [7.63, 7.78, 8.24], "H111": [11.02, 5.63, -1.44]}}, {"charge": "−1", "unpaired_electrons": 0, "lowest_of_the_charges_tried_at_fermi_levels": "above 2.69 eV", "formation_energy_in_hse06_ev": 3.18, "formation_energy_in_r2scan_ev": 2.47, "correction_included_in_hse06_ev": 0.11, "bonds_of_the_added_H": "Hf at 1.98, Hf at 2.01 Å", "other_minima": [{"uncorrected_energy_over_this_in_hse06_ev": 0.09, "unpaired_electrons": 0}], "unpaired_electrons_tried_in_either_method": [0], "starts": {"HSE06": 2, "r²SCAN": 25}, "largest_force_ev_per_angstrom": 0.045, "relaxed_positions_of_atoms_that_moved_over_0.15_angstrom": {"Hf1": [10.11, 8.32, 0.55], "O67": [8.81, 6.28, 9.38], "O72": [10.81, 8.0, 10.12], "O83": [10.19, 10.25, 1.12], "H111": [12.21, -1.99, 0.47]}}]}